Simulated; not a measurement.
{"material": "amorphous SiO₂/largely crystalline HfO₂ with an oxide layer of 50% Lu and 50% Yb", "family": "dipole layers between amorphous silica and largely crystalline hafnia", "design": {"dopant": "Lu", "codopant": "Yb", "share": 50}, "added_cations_1e14_per_cm2": {"Lu": 3.63, "Yb": 3.63}, "method": "Learned potentials made this structure. NEP89 quenched the two films, and PET-MAD relaxed them, and then, with every mass set to 25 u, melted the middle of the stack at 5000 K, held it at 3200 K for 4.5 ps, cooled it to 1400 K in 9 ps and then to 100 K, and relaxed it. r²SCAN in VASP at 420 eV (PAW, Γ point, dipole correction) then relaxed it for up to 12 steps, towards 0.12 eV/Å. Atoms tagged 0 stayed where the potentials put them, and those tagged 2 moved as one body. A threshold shift is the vacuum step of a blank, which is the same stack with a layer of HfO₂, less this stack's. The learned potential is poor for open 4f shells, so it melted Lu in place of Yb, and only the DFT relaxation tells the two apart. There Yb is trivalent, with its 4f electrons held in the core, so their levels are left out of the gap. Our DFT code has no PAW file of Eu, Gd or Yb with 4f in the core, so VASP calculated these cells. The undoped ones are our DFT code's.", "check_against_measurements": "This method missed its check: for six elements, differences between mean shifts were 0.32 V off, where 0.25 was allowed and predicting no change gives 0.44. That supports a large change's direction, and not its size. The other quantities are unchecked. No measured shift was compared for Lu. No measured shift was compared for Yb.", "limits": "There is no silicon channel, gate metal or fixed charge, and the layer was put at the interface by hand. The potentials have no explicit long-range electrostatics. PET-MAD's energies favour large dipoles more than r²SCAN's do, so it probably exaggerates differences between layers. The slab's free faces can set its gap. The melt's height is fixed by an assumed volume for each oxide, which the added thickness mostly repeats.", "note": "This is one small glass. Its step scatters from glass to glass by 0.6 to 1.2 V, depending on the layer, so only the mean of many is a prediction. A state's shares are of its weight inside VASP's PAW spheres, and another division would give other shares.", "zero_of_the_shifts": "The blank only adds HfO₂ to HfO₂, which should shift nothing, yet its vacuum step lies 0.26 ± 0.05 V from that of the stack with no layer, for an unknown cause. So the zero of these shifts is unsure by about that much, and those from the blank were mostly more negative than the measured ones.", "threshold_shift_of_all_cells_V": {"mean": -0.288, "standard_error": 0.083, "cells": 128, "mean_from_the_stack_with_no_layer": -0.023}, "r2SCAN": {"vacuum_step_hafnia_less_silica_eV": -1.403, "slab_gap_eV": 4.338, "highest_filled_state_shares": {"O": 0.91, "Si": 0.0, "Hf": 0.0, "Lu": 0.08, "Yb": 0.0}, "lowest_empty_state_shares": {"O": 0.14, "Si": 0.0, "Hf": 0.86, "Lu": 0.0, "Yb": 0.0}, "threshold_shift_V": 0.037, "largest_force_left_eV_per_angstrom": 0.489, "dopants": {"Lu": {"effective_coordination_number": 5.19, "oxygen_bond_angstrom": 2.177, "share_of_its_oxygens_on_Si": 0.41, "share_of_its_oxygens_on_Hf": 0.71}, "Yb": {"effective_coordination_number": 5.24, "oxygen_bond_angstrom": 2.189, "share_of_its_oxygens_on_Si": 0.5, "share_of_its_oxygens_on_Hf": 0.56}}, "Si_O_Si_bridges": 40, "oxygens_on_one_Si": 16, "O_O_bonds": 0}, "structure_from_the_learned_potentials": {"cell_angstrom": [10.5, 10.5, 29.0], "elements": "O O O O O Si Si O Si Si Si Si O O O O O O Si O O O Si O Si Si O Si Si O O O O O O Si O O O O Si O O O O Si Si Si O O O Si Si Si O O O O O O O Si O O O Si O O Si Si O O Hf O O O Hf Hf O O O O Hf O O Hf O O Hf O Hf O O O Hf O O O O O Hf Hf O O O O O O O Hf O O O O O O O Hf Hf Hf Hf O O O O O Hf O O Hf Hf O O Hf Hf O O Hf Hf O Hf Hf O O O O Lu Lu O O Yb Lu Yb O O O O Yb O Lu O O Yb O", "tags": "00011101110100101100001110110011101000110001010010101100001001111000111112211211212111211122221112222112222221121112112221112222221211211211122111111111111111111111", "positions_angstrom": [[0.65, 7.372, 8.684], [7.923, 1.244, 8.912], [8.606, 9.774, 5.9], [1.757, 3.185, 13.598], [1.413, 1.314, 11.562], [8.658, 2.729, 12.34], [7.054, 9.508, 6.342], [4.608, 1.819, 11.678], [7.889, 2.843, 9.329], [4.564, 0.25, 11.135], [3.577, 5.791, 7.274], [10.178, 6.93, 15.038], [9.646, 9.429, 8.207], [1.666, 3.479, 5.348], [9.089, 7.775, 10.215], [0.365, 2.667, 7.446], [9.978, 2.094, 12.944], [2.148, 5.619, 11.365], [6.63, 6.561, 7.078], [2.725, 1.775, 6.969], [2.504, 6.864, 6.675], [7.392, 6.573, 8.522], [2.752, 7.225, 15.014], [6.106, 7.381, 12.936], [7.657, 7.048, 10.051], [6.426, 0.661, 8.65], [6.545, 8.169, 10.44], [7.349, 1.035, 14.348], [10.016, 9.482, 6.639], [9.395, 3.806, 5.575], [8.774, 3.002, 10.706], [6.374, 3.154, 9.963], [4.019, 4.159, 10.642], [0.58, 0.2, 6.456], [4.346, 6.869, 10.815], [1.262, 1.297, 7.459], [8.175, 3.65, 7.888], [7.003, 2.709, 5.648], [5.622, 0.351, 9.958], [3.144, 10.259, 10.594], [0.353, 3.848, 6.299], [1.536, 0.612, 8.887], [5.041, 6.431, 7.366], [3.155, 8.792, 15.294], [3.737, 4.37, 6.529], [5.287, 3.244, 11.155], [5.783, 1.675, 5.958], [3.136, 2.977, 5.964], [6.592, 8.385, 16.308], [4.432, 2.27, 5.231], [10.218, 5.392, 15.59], [7.929, 3.869, 6.301], [3.311, 5.661, 10.279], [1.606, 0.175, 10.433], [6.676, 9.743, 7.915], [6.801, 7.912, 6.172], [5.627, 1.62, 7.592], [6.175, 0.134, 5.516], [6.017, 0.063, 14.489], [0.434, 5.36, 6.916], [0.163, 8.031, 6.222], [10.258, 8.517, 9.417], [0.594, 9.403, 10.504], [1.304, 0.637, 14.202], [10.1, 8.031, 16.257], [0.928, 6.899, 7.128], [2.892, 5.455, 8.706], [7.207, 5.324, 6.191], [5.399, 7.938, 11.55], [1.035, 1.747, 13.112], [5.586, 4.14, 12.511], [4.941, 9.439, 12.03], [10.159, 2.425, 18.185], [1.458, 0.075, 21.756], [10.202, 8.18, 23.767], [8.858, 7.056, 14.07], [6.593, 7.713, 18.194], [3.205, 1.491, 22.24], [6.65, 5.237, 15.04], [10.24, 1.216, 20.129], [6.707, 0.122, 23.711], [5.258, 3.709, 17.835], [10.203, 6.74, 22.243], [6.895, 9.25, 19.447], [5.266, 1.109, 17.973], [8.47, 5.2, 19.611], [4.954, 7.854, 21.953], [3.145, 9.194, 19.968], [1.435, 10.307, 19.542], [5.118, 6.288, 18.039], [4.955, 9.328, 23.342], [8.466, 5.326, 21.757], [3.204, 0.122, 23.713], [8.451, 7.852, 21.955], [3.495, 2.466, 17.813], [3.166, 1.181, 19.721], [10.178, 3.94, 19.653], [6.701, 8.18, 23.769], [4.954, 2.606, 21.95], [6.706, 5.371, 23.712], [4.955, 4.077, 23.34], [1.563, 4.824, 19.659], [7.284, 2.202, 15.476], [10.207, 5.371, 23.717], [3.205, 5.373, 23.714], [3.205, 8.182, 23.767], [8.466, 0.074, 21.757], [1.457, 5.325, 21.758], [10.207, 0.12, 23.714], [10.34, 7.569, 18.284], [1.544, 3.392, 17.944], [8.455, 2.603, 21.954], [3.262, 6.304, 20.129], [10.085, 6.49, 20.127], [3.023, 6.494, 16.441], [1.454, 7.853, 21.956], [6.695, 6.477, 20.083], [7.056, 5.51, 13.048], [3.203, 6.742, 22.242], [6.702, 6.742, 22.243], [1.455, 9.327, 23.342], [6.776, 3.905, 19.923], [8.3, 3.842, 17.861], [8.416, 1.207, 18.155], [4.959, 0.079, 21.756], [10.206, 2.93, 23.764], [8.455, 9.326, 23.342], [6.703, 2.932, 23.766], [1.457, 2.603, 21.953], [1.457, 4.076, 23.342], [8.484, 10.475, 19.73], [3.207, 2.931, 23.766], [6.684, 1.234, 20.14], [5.039, 5.017, 19.67], [6.704, 1.493, 22.241], [10.166, 2.738, 16.178], [1.208, 7.177, 14.434], [8.458, 4.077, 23.341], [4.824, 10.328, 19.61], [10.001, 9.173, 19.491], [6.801, 2.471, 18.458], [10.206, 1.49, 22.24], [4.956, 5.327, 21.756], [3.376, 3.835, 19.568], [3.626, 6.136, 14.118], [1.302, 6.19, 18.27], [7.421, 8.666, 14.427], [4.807, 10.053, 16.155], [7.432, 1.748, 12.809], [3.416, 3.577, 16.057], [3.154, 4.557, 12.812], [3.152, 7.563, 18.416], [4.779, 5.185, 16.132], [8.486, 4.104, 13.227], [0.813, 0.784, 17.86], [8.42, 6.711, 18.116], [7.537, 5.842, 11.106], [1.309, 3.936, 15.77], [1.504, 8.854, 17.98], [1.415, 10.189, 16.042], [4.793, 8.951, 18.064], [8.517, 10.416, 14.449], [8.426, 3.967, 15.637], [3.13, 0.815, 16.616]]}, "structure_after_r2SCAN": {"cell_angstrom": [10.5, 10.5, 29.0], "elements": "O O O O O Si Si O Si Si Si Si O O O O O O Si O O O Si O Si Si O Si Si O O O O O O Si O O O O Si O O O O Si Si Si O O O Si Si Si O O O O O O O Si O O O Si O O Si Si O O Hf O O O Hf Hf O O O O Hf O O Hf O O Hf O Hf O O O Hf O O O O O Hf Hf O O O O O O O Hf O O O O O O O Hf Hf Hf Hf O O O O O Hf O O Hf Hf O O Hf Hf O O Hf Hf O Hf Hf O O O O Lu Lu O O Yb Lu Yb O O O O Yb O Lu O O Yb O", "tags": "00011101110100101100001110110011101000110001010010101100001001111000111112211211212111211122221112222112222221121112112221112222221211211211122111111111111111111111", "positions_angstrom": [[0.65, 7.372, 8.684], [7.923, 1.244, 8.912], [8.606, 9.774, 5.9], [1.326, 2.89, 13.572], [1.402, 1.31, 11.506], [8.459, 2.488, 12.272], [7.054, 9.508, 6.342], [4.474, 1.77, 11.59], [7.851, 2.838, 9.293], [4.513, 0.167, 11.09], [3.577, 5.791, 7.274], [9.933, 6.55, 14.604], [9.646, 9.429, 8.207], [1.666, 3.479, 5.348], [9.026, 7.785, 10.213], [0.365, 2.667, 7.446], [9.711, 1.643, 12.704], [1.962, 5.307, 11.233], [6.63, 6.561, 7.078], [2.725, 1.775, 6.969], [2.504, 6.864, 6.675], [7.392, 6.573, 8.522], [2.525, 6.597, 14.57], [6.005, 7.235, 12.899], [7.62, 7.002, 10.053], [6.426, 0.661, 8.65], [6.431, 8.044, 10.424], [7.106, 0.792, 14.266], [10.016, 9.482, 6.639], [9.395, 3.806, 5.575], [8.658, 2.954, 10.7], [6.297, 3.073, 9.837], [3.983, 4.066, 10.516], [0.58, 0.2, 6.456], [4.17, 6.805, 10.861], [1.262, 1.297, 7.459], [8.175, 3.65, 7.888], [7.003, 2.709, 5.648], [5.588, 0.323, 9.936], [3.095, 10.152, 10.57], [0.353, 3.848, 6.299], [1.536, 0.612, 8.887], [5.041, 6.431, 7.366], [2.958, 8.134, 14.881], [3.737, 4.37, 6.529], [5.242, 3.165, 11.048], [5.783, 1.675, 5.958], [3.136, 2.977, 5.964], [6.488, 8.006, 16.038], [4.432, 2.27, 5.231], [9.872, 5.143, 15.393], [7.929, 3.869, 6.301], [3.223, 5.57, 10.289], [1.579, 0.129, 10.406], [6.676, 9.743, 7.915], [6.801, 7.912, 6.172], [5.627, 1.62, 7.592], [6.175, 0.134, 5.516], [5.883, -0.304, 14.343], [0.434, 5.36, 6.916], [0.163, 8.031, 6.222], [10.222, 8.494, 9.415], [0.548, 9.383, 10.504], [1.049, 0.186, 13.94], [9.744, 7.72, 15.733], [0.928, 6.899, 7.128], [2.892, 5.455, 8.706], [7.207, 5.324, 6.191], [5.288, 7.831, 11.544], [0.75, 1.447, 13.036], [5.613, 3.981, 12.385], [4.891, 9.36, 11.981], [9.852, 1.764, 17.754], [1.118, -0.654, 21.245], [9.863, 7.452, 23.255], [8.637, 6.687, 13.617], [6.272, 7.034, 17.766], [2.866, 0.763, 21.728], [6.468, 4.982, 14.886], [9.907, 0.477, 19.65], [6.367, -0.607, 23.2], [4.951, 3.026, 17.389], [9.864, 6.012, 21.732], [6.542, 8.547, 19.024], [4.968, 0.397, 17.514], [8.151, 4.502, 19.161], [4.614, 7.126, 21.441], [2.8, 8.494, 19.463], [1.08, 9.593, 19.039], [4.79, 5.617, 17.557], [4.615, 8.599, 22.83], [8.126, 4.598, 21.246], [2.865, -0.606, 23.201], [8.112, 7.124, 21.444], [3.199, 1.762, 17.374], [2.823, 0.464, 19.239], [9.884, 3.247, 19.25], [6.361, 7.452, 23.258], [4.615, 1.878, 21.438], [6.366, 4.642, 23.2], [4.615, 3.349, 22.829], [1.283, 4.081, 19.224], [6.891, 1.93, 15.42], [9.868, 4.643, 23.205], [2.865, 4.644, 23.203], [2.866, 7.454, 23.256], [8.126, -0.654, 21.246], [1.117, 4.596, 21.246], [9.867, -0.608, 23.203], [10.002, 6.829, 17.775], [1.285, 2.621, 17.652], [8.116, 1.875, 21.443], [2.9, 5.593, 19.629], [9.762, 5.826, 19.617], [2.631, 5.759, 15.974], [1.114, 7.124, 21.445], [6.378, 5.775, 19.596], [7.007, 5.386, 12.942], [2.864, 6.014, 21.73], [6.363, 6.013, 21.732], [1.116, 8.599, 22.831], [6.441, 3.207, 19.458], [8.023, 3.185, 17.566], [8.128, 0.538, 17.675], [4.62, -0.65, 21.245], [9.867, 2.202, 23.252], [8.116, 8.598, 22.83], [6.364, 2.203, 23.254], [1.118, 1.875, 21.441], [1.118, 3.348, 22.83], [8.138, 9.785, 19.224], [2.868, 2.202, 23.255], [6.371, 0.541, 19.635], [4.739, 4.299, 19.181], [6.364, 0.765, 21.73], [9.916, 2.468, 15.859], [0.968, 6.648, 14.01], [8.119, 3.348, 22.83], [4.483, 9.621, 19.13], [9.614, 8.46, 18.911], [6.498, 1.785, 17.937], [9.867, 0.762, 21.729], [4.616, 4.599, 21.244], [3.117, 3.124, 19.152], [3.449, 5.528, 13.717], [0.93, 5.359, 17.746], [7.484, 8.463, 14.323], [4.556, 9.398, 15.779], [7.196, 1.535, 12.743], [3.077, 2.946, 15.707], [2.765, 3.939, 12.489], [2.825, 6.86, 17.944], [4.523, 4.51, 15.705], [8.344, 3.835, 13.183], [0.459, 0.095, 17.375], [8.089, 6.008, 17.614], [7.516, 5.739, 11.035], [1.088, 3.751, 15.713], [1.162, 8.094, 17.507], [1.112, 9.55, 15.636], [4.462, 8.222, 17.609], [8.38, 10.302, 14.442], [8.18, 3.693, 15.449], [2.846, 0.086, 16.23]]}, "run_times": ["melt and quench of 2 cells with the learned potential PET-MAD, 64 runs (164 atoms): 2,031 to 5,452 s each on 4 vCPUs (AMD EPYC, Intel Xeon).", "r²SCAN relaxation in VASP, 128 runs (164 atoms): 2,058 to 8,592 s each on 16 vCPUs (AMD EPYC, Intel Xeon).", "HSE06 single point in VASP, 4 runs (164 atoms): 1,301 to 2,022 s each on 16 vCPUs (AMD EPYC, Intel Xeon)."]}